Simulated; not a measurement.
{"formula": "Rb4Ag2SbAs", "space_group": "Amm2", "property": "band gap under pressure", "method": {"name": "r²SCAN+rVV10, from cells of slightly less and more volume with the shape and atoms relaxed, at 0 K", "program": "dft", "known_error": "In our tests of r²SCAN on nine mostly stiff crystals without moments, the gap's dE/d ln V was on average 1.0 eV from the measured one and its dE/dP 7 meV per GPa, though a soft crystal's error per GPa can be many times that."}, "notes": ["The slopes leave out spin–orbit coupling, which can change them.", "The remaining notes are on the crystal's structure and ground state.", "The gap in r²SCAN+rVV10 is typically 20 to 30% too narrow, by our tests."], "caution": "Some of these results are doubtful; see the notes after them.", "values": {"gap_slope_with_pressure_meV_per_GPa": null, "gap_slope_with_log_volume_eV": null, "least_direct_gap_slope_with_log_volume_eV": null, "hydrostatic_bulk_modulus_GPa": 20.0}, "structure": {"cell": {"a": 6.325, "b": 10.658, "c": 8.195}, "sites": [["Rb", "4d", 0, 0.165, 0], ["Rb", "4e", 0.5, 0.1752, 0.2927], ["Ag", "4c", 0.264, 0, 0.6634], ["Sb", "2a", 0, 0, 0.4063], ["As", "2b", 0.5, 0, 0.9136]], "relaxed_in": "r²SCAN+rVV10", "starting_structure": "a calculated one from the Open Quantum Materials Database"}, "ground_state": {"method": "r²SCAN+rVV10", "program": "dft", "energy_above_hull_meV_per_atom": 2, "band_gap_eV": 1.47, "band_gap_with_spin_orbit_eV": 1.45, "magnetic_order": "none"}, "notes_on_the_results": {"notes": ["With 2% less and more volume (steps of 0.02 in ln V), and the shape and atoms relaxed, the pressure changes by +0.42 and −0.38 GPa, which is a bulk modulus of 20.0 GPa. Each 1% of volume changes a by 0.48%, b by 0.35% and c by 0.16%.", "The r²SCAN+rVV10 gap changes by −11 meV when squeezed and by −7 meV when stretched. Those make no single slope. The squeezed side alone gives a dE/d ln V of 0.57 eV and the stretched side −0.37, and neither counts as a result.", "The least direct gap changes by −11 meV when squeezed and by −8 meV when stretched. Those make no single slope. The squeezed side alone gives a dE/d ln V of 0.53 eV and the stretched side −0.39, and neither counts as a result."]}, "run_times": {"this_property": ["r²SCAN+rVV10 relaxation in a fixed cell, 6 runs (8 atoms, 144 k-points): from 14 s (1 step) to 31 s (4 steps) on 16 vCPUs (Intel Xeon), summing to 2.4 min.", "r²SCAN+rVV10 single point with band energies, 3 runs (8 atoms, 36 k-points, bands at 39 k-points): 26 to 28 s each on 4 vCPUs (Intel Xeon), summing to 82 s.", "Together these used 44 vCPU-minutes."]}}